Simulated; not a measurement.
{"subject": "Diffusion of one Cu adatom on Cu(110) under 1.5% of biaxial tension", "series": ["Adatoms on Cu(110) under 1.5% of biaxial tension, in which the adatom changes", "Cu adatoms on Cu(110), under strain, in which the biaxial strain changes"], "substrate": "The cell has Cu₈₄ and one adatom, in 10.22 × 10.84 Å at 90°, and is 23.1 Å high. It was cut from the fcc crystal (a = 3.561 Å in r²SCAN+rVV10), with close-packed rows along x, and its lowest 36 atoms are held. The clean slab was relaxed in each semilocal method, also from one random shake, which found nothing lower by over 0.02 eV. No other reconstruction was tried, whatever the real face does.", "method": {"r²SCAN+rVV10": "Plane-wave PAW in the DFT code, with a cutoff of 450 eV (the middle of a smooth one), 3 × 3 k-points centred on Γ, Gaussian smearing of 0.15 eV extrapolated to zero, and a dipole correction. Sites and saddles were run without spin, unless a test of each found a lower magnetic state. Each site and saddle is converged to 0.03 eV/Å on DFT's own forces, and each saddle's DFT curvature along its path is negative or nearly zero, unless a doubt says otherwise. Forces had an SCF tolerance of 1e-6 eV an atom, which is looser than the default. Each energy had the default, and the program's search for lower electronic states.", "PBEsol": "Converged in the same way at its own lattice constant (+0.1%), with a cutoff of 420 eV. Its points began at r²SCAN+rVV10's, and it had no search of its own for other sites or paths.", "RPBE": "Converged in the same way at its own lattice constant (+3.2%), with a cutoff of 420 eV. Its points began at r²SCAN+rVV10's, and it had no search of its own for other sites or paths.", "search": "The learned potential PET-MAD-S v1.6.0, corrected to this case's 14 r²SCAN+rVV10 points, proposed the structures. From 7 unlike places it found 2 sites and traced 4 paths between sites, and 2 exchanges with one surface atom, of which DFT followed the lowest if it came within about 0.6 eV of the hops. Every energy here is DFT's, but which sites a saddle joins, and the stability of each point in other directions, rest on that corrected potential.", "left_out": "The energies have no zero-point or thermal part, and no spin–orbit coupling. The cell is neutral, and the surface has no defects but those named."}, "known_errors": ["No measurement on a strained, capped, alloyed or partly covered metal was compared. Against 87 measured barriers on flat faces, mostly of metals, r²SCAN+rVV10's median error is 26% (0.08 eV), more often too high than too low, which misses our mark of 20%. Between cases that share an adatom or a substrate and differ by over 0.1 eV, it has the right order in 169 of 186 pairs, with a mean error of 47% of the mean difference. The measurements have errors too, and those of different laboratories sometimes differ severalfold. On the 67 that all three have, the median errors are 25% in r²SCAN+rVV10, 26% in PBEsol and 19% in RPBE.", "Against 26 measured adsorption energies of metal atoms, nearly all on metals, r²SCAN+rVV10's median error is 26% (0.53 eV; always guessing the measured median gives 15%), and it binds too strongly in 21. That misses our mark of 10%.", "A harder search from other starts, begun on another potential, was made for 24 random cases of this sort. It changed none of 31 barriers by over 0.03 eV, and 2 more had a value in only one of the searches. Rearranged structures are only met by chance, and it met one over 0.1 eV below the usual search's lowest in 1 of those cases. In one its lowest site was 1.6 eV (20%) higher.", "In 15 random cases on flat metals, two more layers with a finer k-mesh and more vacuum changed barriers by a mean of 0.01 eV (2% of their mean size) and at most 0.03 eV, and adsorption energies by a mean of 0.04 eV (1% or less of their mean size) and at most 0.14 eV. In 1 case the larger cell gave no barrier. In one more the two cells' lowest sites were unlike structures, 2.8 eV apart.", "In 11 random cases on flat metals, a wider cell changed barriers by a mean of 0.01 eV (3% of their mean size) and at most 0.07 eV, and adsorption energies by a mean of 0.04 eV (1% of their mean size) and at most 0.11 eV. In one more the two cells' lowest sites were unlike structures, 1.1 eV apart."], "meanings": "An adsorption energy is from the clean slab and the free atom, and is negative where the atom binds. A barrier for hopping is the highest saddle on the lowest route that was found from the adatom's lowest site to a copy of it, less that site's energy. A structure counts as rearranged, and not as a site, if an atom of the slab has left its place, or if the adatom lies over 2 Å below where it would touch the slab from above (by covalent radii). In an exchange the adatom takes a surface atom's place, and that atom becomes the adatom. Its barrier also counts from the lowest site.", "energies_eV": {"barrier for hopping, in the easiest direction": {"r²SCAN+rVV10": 0.294, "PBEsol": 0.305, "RPBE": 0.254}, "barrier for hopping, in any other direction": {"r²SCAN+rVV10": 1.327, "PBEsol": 1.326, "RPBE": 1.032}, "barrier for exchange with a surface atom": {"r²SCAN+rVV10": 0.4, "PBEsol": 0.41, "RPBE": 0.339}, "adsorption energy": {"r²SCAN+rVV10": -3.76, "PBEsol": -3.714, "RPBE": -2.775}}, "agreement_between_methods": ["The barrier for hopping spans 0.051 eV among these 3 methods, or 18% of their mean size.", "The adsorption energy spans 0.985 eV among these 3 methods, or 29% of their mean size.", "Of the easiest hop and exchange, the easiest hop is lower in r²SCAN+rVV10, PBEsol and RPBE.", "They agree on the sign of each energy that more than one of them gives."], "rates_per_second": {"about": "At 25, 100, 250 and 400 °C, for crossing one copy of that saddle from the site that its barrier counts from, by transition-state theory with no tunnelling or recrossing. Every method takes r²SCAN+rVV10's prefactors, which treat the adatom alone, on a held slab, as a quantum harmonic oscillator. The prefactors haven't been checked against measurements, and an error of 0.1 eV in a barrier changes a rate 49-fold at 25 °C and 5.6-fold at 400 °C.", "hopping, in the easiest direction": {"prefactor": "2.3e12, 2.3e12, 2.3e12, 2.3e12 (from vibrations of 2.8, 4.4 and 5.5 THz at the site, and 5.1 and 5.6 THz across the saddle)", "r²SCAN+rVV10": "2.5e7, 2.5e8, 3.4e9, 1.5e10", "PBEsol": "1.6e7, 1.8e8, 2.7e9, 1.2e10", "RPBE": "1.2e8, 8.6e8, 8.3e9, 2.9e10", "fastest_over_slowest": "7.3, 4.9, 3.1, 2.4"}, "hopping, in any other direction": {"prefactor": "3.4e12, 3.4e12, 3.3e12, 3.3e12 (from vibrations of 2.8, 4.4 and 5.5 THz at the site, and 3.7 and 5.5 THz across the saddle)", "r²SCAN+rVV10": "1.2e-10, 4.0e-6, 5.5e-1, 3.9e2", "PBEsol": "1.3e-10, 4.1e-6, 5.6e-1, 3.9e2", "RPBE": "1.2e-5, 3.9e-2, 3.8e2, 6.3e4", "fastest_over_slowest": "9.7e4, 9.6e3, 6.9e2, 1.6e2"}, "exchange with a surface atom": {"prefactor": "2.3e12, 2.3e12, 2.3e12, 2.3e12 (assumed to be that for hopping in the easiest direction, so these rates may be tenfold off or more)", "r²SCAN+rVV10": "4.0e5, 9.2e6, 3.3e8, 2.4e9", "PBEsol": "2.7e5, 6.8e6, 2.6e8, 2.0e9", "RPBE": "4.3e6, 6.1e7, 1.3e9, 6.7e9", "fastest_over_slowest": "16, 9.1, 4.8, 3.4"}}, "routes_in_r²SCAN+rVV10": {"barrier for hopping, in the easiest direction": "The route runs along the close-packed rows. On the corrected potential the route has 1 move, of 2.6 Å, and advances by (2.6, 0.0) Å.", "barrier for hopping, in any other direction": "The route runs across the close-packed rows. On the corrected potential the route has 3 moves, of 1.5, 2.3 and 1.5 Å, and advances by (0.0, 3.6) Å.", "barrier for exchange with a surface atom": "On the corrected potential the Cu atom that is pushed out ends 4.4 Å from where the adatom was, across the close-packed rows."}, "sites_and_saddles_in_r²SCAN+rVV10": {"lowest site": {"place": "a hollow of the trough", "nearest_neighbours_A": "1 Cu at 2.31, 4 Cu at 2.46", "height_over_the_clean_slab's_outermost_atom_A": 1.09, "most_displaced_atom_of_the_slab": "Cu, by 0.11 Å", "adatom's_Bader_charge_e": -0.03, "adatom's_Hirshfeld_moment_muB": 0.0, "change_in_the_work_function_eV": -0.06, "atoms_around_the_adatom_A": "Cu 0.00 0.00 0.00; Cu 0.00 0.00 -2.31; Cu 1.27 1.82 -1.06; Cu 1.27 -1.82 -1.06; Cu -1.27 1.81 -1.06; Cu -1.27 -1.82 -1.06; Cu 2.56 0.00 -2.18; Cu -2.56 0.00 -2.18; Cu 1.28 1.82 -3.50; Cu 1.28 -1.82 -3.50; Cu -1.29 1.82 -3.50; Cu -1.29 -1.82 -3.50"}, "saddle of the hop in the easiest direction": {"energy_over_the_lowest_site_eV": 0.294, "place": "a long bridge, in the trough", "nearest_neighbours_A": "2 Cu at 2.30, 2 Cu at 2.47", "height_over_the_clean_slab's_outermost_atom_A": 1.06, "most_displaced_atom_of_the_slab": "Cu, by 0.22 Å", "adatom's_Bader_charge_e": 0.01, "adatom's_Hirshfeld_moment_muB": 0.0, "change_in_the_work_function_eV": -0.1, "adatom's_rough_share_of_the_motion_along_the_path": 0.88, "atoms_around_the_adatom_A": "Cu 0.00 0.00 0.00; Cu 0.00 -2.03 -1.08; Cu 0.00 2.03 -1.08; Cu -1.25 0.00 -2.12; Cu 1.25 0.00 -2.12; Cu 2.52 -1.82 -1.04; Cu -2.52 -1.82 -1.04; Cu 2.52 1.82 -1.04; Cu -2.52 1.82 -1.04; Cu 0.00 -1.82 -3.48; Cu 0.00 1.83 -3.48"}, "saddle of the hop in another direction": {"energy_over_the_lowest_site_eV": 1.327, "place": "a short bridge, on a row", "nearest_neighbours_A": "2 Cu at 2.29", "height_over_the_clean_slab's_outermost_atom_A": 1.85, "most_displaced_atom_of_the_slab": "Cu, by 0.06 Å", "adatom's_Bader_charge_e": 0.01, "adatom's_Hirshfeld_moment_muB": 0.0, "change_in_the_work_function_eV": -0.23, "adatom's_rough_share_of_the_motion_along_the_path": 0.97, "atoms_around_the_adatom_A": "Cu 0.00 0.00 0.00; Cu 1.33 0.00 -1.86; Cu -1.34 0.00 -1.86; Cu 0.00 -1.80 -2.93; Cu 0.00 1.80 -2.93; Cu 1.28 -3.61 -1.84; Cu -1.28 -3.61 -1.84; Cu 1.28 3.62 -1.84; Cu -1.28 3.62 -1.84; Cu 3.84 0.00 -1.84; Cu -3.85 0.00 -1.84"}, "saddle of the exchange": {"energy_over_the_lowest_site_eV": 0.4, "nearest_neighbours_A": "2 Cu at 2.33, 1 Cu at 2.35, 1 Cu at 2.57, 1 Cu at 2.58, 1 Cu at 2.70", "height_over_the_clean_slab's_outermost_atom_A": 0.41, "most_displaced_atom_of_the_slab": "Cu, by 1.66 Å, with its neighbours 2 Cu at 2.33, 1 Cu at 2.41, 1 Cu at 2.45, 1 Cu at 2.65 Å", "adatom's_Bader_charge_e": -0.03, "adatom's_Hirshfeld_moment_muB": 0.0, "change_in_the_work_function_eV": -0.02, "adatom's_rough_share_of_the_motion_along_the_path": 0.44, "atoms_around_the_adatom_A": "Cu 0.00 0.00 0.00; Cu -0.29 -2.28 0.40; Cu 1.32 1.02 -1.63; Cu -1.38 1.01 -1.61; Cu 2.41 -0.82 -0.38; Cu -2.40 -0.88 -0.38; Cu -0.03 2.67 -0.40; Cu -0.04 -0.83 -2.73; Cu 1.22 -2.67 -1.50; Cu -1.35 -2.71 -1.63; Cu 2.54 2.76 -0.41; Cu -2.60 2.76 -0.40; Cu 2.51 -0.86 -2.81; Cu -2.60 -0.85 -2.81; Cu -0.04 2.78 -2.84"}}, "clean_surface": {"work_function_eV": {"r²SCAN+rVV10": 4.48, "PBEsol": 4.52, "RPBE": 4.22}, "top_layer's_d_band_centre_from_the_Fermi_level_eV": {"r²SCAN+rVV10": {"Cu": -2.39}}}, "free_atom": {"moment_muB": {"r²SCAN+rVV10": 1.0, "PBEsol": 1.0, "RPBE": 1.0}}, "run_times": ["r²SCAN+rVV10 relaxation of a bulk metal in the DFT code (1 atoms): 8 s on 8 vCPUs (AMD EPYC).", "r²SCAN+rVV10 relaxation of a clean slab (84 atoms): 419 s on 16 vCPUs (AMD EPYC).", "search for sites and paths on the learned potential PET-MAD-S v1.6.0 (85 atoms): 238 s on 8 vCPUs (AMD EPYC).", "r²SCAN+rVV10 single points that steer the search in the DFT code, 2 runs (85 atoms): 189 to 253 s each on 16 vCPUs (AMD EPYC, Intel Xeon).", "search for sites and paths on the learned potential PET-MAD-S v1.6.0, corrected to the DFT points so far, 2 runs (85 atoms): 474 to 638 s each on 8 vCPUs (AMD EPYC).", "r²SCAN+rVV10 points that settle a minimum, and its search for lower states, in the DFT code (85 atoms): 483 s on 16 vCPUs (AMD EPYC).", "r²SCAN+rVV10 points that settle a saddle, and its search for lower states, in the DFT code, 3 runs (85 atoms): 638 to 1,086 s each on 16 vCPUs (AMD EPYC, Intel Xeon).", "r²SCAN+rVV10 single point of a clean slab, with the search for lower states, in the DFT code (84 atoms): 804 s on 16 vCPUs (AMD EPYC).", "r²SCAN+rVV10 states of a free atom in the DFT code (1 atoms): 31 s on 8 vCPUs (AMD EPYC).", "r²SCAN+rVV10 single points for the adatom's vibrations in the DFT code, 3 runs (85 atoms): 315 to 543 s each on 16 vCPUs (Intel Xeon).", "PBEsol relaxation of a bulk metal in the DFT code (1 atoms): 7 s on 8 vCPUs (AMD EPYC).", "PBEsol relaxation of a clean slab, 2 runs (84 atoms): 74 to 905 s each on 16 vCPUs (Intel Xeon).", "PBEsol single point of a clean slab, with the search for lower states, in the DFT code (84 atoms): 479 s on 16 vCPUs (AMD EPYC).", "PBEsol states of a free atom in the DFT code (1 atoms): 11 s on 8 vCPUs (AMD EPYC).", "PBEsol points that settle a minimum, and its search for lower states, in the DFT code (85 atoms): 350 s on 16 vCPUs (Intel Xeon).", "PBEsol points that settle a saddle, and its search for lower states, in the DFT code, 3 runs (85 atoms): 486 to 612 s each on 16 vCPUs (AMD EPYC, Intel Xeon).", "RPBE relaxation of a bulk metal in the DFT code (1 atoms): 6 s on 8 vCPUs (AMD EPYC).", "RPBE relaxation of a clean slab, 2 runs (84 atoms): 24 to 613 s each on 16 vCPUs (Intel Xeon).", "RPBE single point of a clean slab, with the search for lower states, in the DFT code (84 atoms): 561 s on 16 vCPUs (Intel Xeon).", "RPBE states of a free atom in the DFT code (1 atoms): 11 s on 8 vCPUs (AMD EPYC).", "RPBE points that settle a minimum, and its search for lower states, in the DFT code (85 atoms): 452 s on 16 vCPUs (AMD EPYC).", "RPBE points that settle a saddle, and its search for lower states, in the DFT code, 3 runs (85 atoms): 304 to 638 s each on 16 vCPUs (AMD EPYC, Intel Xeon)."]}